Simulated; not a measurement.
{"formula": "Sc6CrGa2", "space_group": "P-62m", "property": "relaxed structure and formation energy", "method": {"name": "r²SCAN", "program": "dft", "known_error": "On magnetic metals in our tests, it missed measured formation enthalpies by 0.08 eV per atom and volumes by 2% on average. Its competing phases and elements may have used any of our builds. Put on one zero, their energies agreed within 0.13 meV per atom in nine of ten, but about one magnetic run in fifty ended in another state."}, "notes": ["A learned potential took the relaxation's first steps, and DFT finished it. No distortion of lower symmetry was looked for, except any that an order of spins or orbitals brings, so the crystal may be unstable against one.", "The hull is built from a list of measured and predicted phases of these elements, in the same method. Most of those were relaxed by a learned potential and then loosely by DFT, which in a few left the potential's cell as it was.", "In our tests the cohesive energies of 22 transition metals missed by 0.4 eV per atom on average, and a compound carries its elements' errors in proportion.", "The states at the Fermi level are averaged over about 0.1 eV.", "A label such as Sc1 counts that element's sites, in the structure's order.", "Our list of phases has no other structure of this formula, so none was compared.", "r²SCAN puts the magnetic metals Cr, Fe and Co too low in energy beside many of their compounds, so one that has been made can seem unstable, most of all where that element is among its competing phases. In our tests, the formation energies of CoSb, Co₂P, Zr₂Co, HfCo₂, FeGe, FeSi and Cr₃Si lay about 0.1 to 0.2 eV per atom above measured ones, but those of Pt's alloys with Cr or Fe (CrPt₃, FePt, FePt₃ and Fe₃Pt) lay about as far below.", "r²SCAN can give a metal moments that are too large, or that the real one lacks, and can choose the wrong order."], "values": {"formation_energy_eV_per_atom": -0.309, "energy_above_hull_meV_per_atom": 53, "cohesive_energy_eV_per_atom": 4.01, "band_gap_eV": 0.0, "states_at_fermi_level_per_eV_per_atom": 0.62, "unenhanced_sommerfeld_coefficient_mJ_per_K2_per_mol_of_atoms": 1.46, "density_g_per_cm3": 4.0, "volume_Å3_per_atom": 21.28, "magnetic_order": "ferromagnetic", "kind_of_order_is_decided_in_this_method": true, "net_moment_μB_per_formula_unit": 1.15, "dimensions_of_bonding": 3, "is_polar": false, "nearest_neighbours_Å": {"Sc–Cr": 2.77, "Sc–Ga": 2.92}, "neighbours": {"Sc1": "4 Ga at 3.00 Å, 1 Cr at 3.12 Å and 8 Sc (2 at 3.19, 4 at 3.29 and 2 at 3.56 Å)", "Sc2": "2 Cr at 2.77 Å, 2 Ga at 2.92 Å and 10 Sc at 3.19 to 3.67 Å", "Cr": "9 Sc (6 at 2.77 and 3 at 3.12 Å)", "Ga": "9 Sc (3 at 2.92 and 6 at 3.00 Å)"}, "shortest_distances_of_other_pairs_Å": {"Cr–Cr": 3.56, "Ga–Ga": 3.56}, "lowest_mixture_of_other_formulas": [{"formula": "Sc2Ga", "space_group": "P6_3/mmc", "share_of_atoms": 0.667, "formation_energy_eV_per_atom": -0.543, "structure_is_by_analogy": true}, {"formula": "Sc", "share_of_atoms": 0.222}, {"formula": "Cr", "share_of_atoms": 0.111}], "energy_above_that_mixture_meV_per_atom": 53}, "structure": {"cell": {"a": 7.885, "c": 3.558}, "sites": [["Sc", "3f", 0.3962, 0, 0], ["Sc", "3g", 0.7313, 0, 0.5], ["Cr", "1a", 0, 0, 0], ["Ga", "2d", "1/3", "2/3", 0.5]], "relaxed_in": "r²SCAN", "before_relaxation": {"source": "a calculated one from the Alexandria database", "space_group": "P-62m", "cell": {"a": 7.698, "c": 3.628}, "sites": [["Sc", "3f", 0.3916, 0, 0], ["Sc", "3g", 0.7491, 0, 0.5], ["Cr", "1a", 0, 0, 0], ["Ga", "2d", "1/3", "2/3", 0.5]]}}, "notes_on_the_results": {"notes": ["The formation energy is relative to hcp Sc (ferromagnetic in r²SCAN, unlike the real metal; the moments lower that metal by about 40 meV per Sc atom), antiferromagnetic bcc Cr and α-Ga."]}, "run_times": {"relaxation_and_ground_state": ["The learned potential PET-OMat, first guess at the structure, which DFT may not use (9 atoms): 10 s on 4 vCPUs (AMD EPYC).", "r²SCAN single point, 8 runs (spin-polarised): from 22 s (9 atoms, 63 k-points) to 59 s (18 atoms, 5×5×5 k-mesh, light settings) on 4 vCPUs (Intel Xeon), summing to 5.1 min.", "r²SCAN single point, 7 runs (spin-polarised): from 11 s (9 atoms, 686 k-points) to 4.3 min (36 atoms, 144 k-points, light settings) on 16 vCPUs, summing to 9.1 min.", "r²SCAN relaxation, 2 runs (spin-polarised): 31 s (18 atoms, 96 k-points, 4 steps) and 32 s (9 atoms, 275 k-points, 7 steps) on 16 vCPUs.", "r²SCAN single point with band energies (9 atoms, 686 k-points, bands at 132 k-points, spin-polarised): 32 s on 16 vCPUs (Intel Xeon).", "Together these used 3.2 vCPU-hours."]}}